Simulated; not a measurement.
{"formula": "Be2SnGeP4", "space_group": "I-4", "property": "point defect", "of": {"defect": "Mn on Sn's site"}, "method": {"name": "HSE06 supercell at one k-point, with the atoms held where r²SCAN left them after a search in PBEsol, and corrected for its size", "program": "VASP 6.6.1, with our DFT code for the band gap and the permittivities, and pydefect 0.10.1 for the correction", "known_error": "Twelve levels of V to Ni in five semiconductors, none an oxide or halide, lay 0.2 eV too near the valence band on average and up to 0.75."}, "notes": ["Charges from +3 to −3 were calculated, in a supercell of 48 atoms whose images lie 9.9 Å apart. There, at one mean-value k-point, away from Γ, VASP relaxed 35 defect structures with PBEsol, and then, with r²SCAN, the best at each charge that the defect held. A relaxation stops, often at its first step in the second functional, once it is predicted to gain under 4 meV more in the first or 8 meV in the second, and that gain is counted. One that runs out of steps may have up to 50 meV left. The size correction (after Kumagai and Oba) uses a static permittivity of 11.3 to 11.4 by axis.", "Where Mn has a partly filled d or f shell, its levels are less sure, since its structures and spins come from semilocal functionals, and a hybrid too can misplace such a shell.", "Only the nearest neighbours are listed, so longer bonds may be left out.", "The remaining notes are on the crystal's structure and ground state.", "The gap in r²SCAN is typically 20 to 30% too narrow, by our tests."], "structure": {"cell": {"a": 5.298, "c": 10.646}, "sites": [["Be", "2a", 0, 0, 0], ["Be", "2c", 0, 0.5, 0.25], ["Sn", "2b", 0, 0, 0.5], ["Ge", "2d", 0, 0.5, 0.75], ["P", "8g", 0.2121, 0.235, 0.1302]], "relaxed_in": "r²SCAN", "starting_structure": "a calculated one from the Open Quantum Materials Database"}, "values": {"host_band_gap_eV": 1.63, "stable_charges": [0, -1, -2], "transition_levels": [{"charges": "0/-1", "above_valence_band_eV": 0.32, "below_conduction_band_eV": 1.31}, {"charges": "-1/-2", "above_valence_band_eV": 0.91, "below_conduction_band_eV": 0.72}]}, "ground_state": {"method": "r²SCAN", "program": "our DFT code", "energy_above_hull_meV_per_atom": 15, "magnetic_order": "none"}, "notes_on_the_results": {"notes": ["VASP then ran HSE06 on six of the defect's structures and on the perfect cell, with the atoms held. Those are the states that were stable in r²SCAN or might become so, with any other spin that lay lowest in PBEsol but that neither of the two could hold, and the hybrid hasn't tested any other charge. The valence-band top is the perfect cell's highest level, moved by r²SCAN's step from its k-point to the true top, and the gap of 1.6 eV is HSE06's by our DFT code. These values leave out spin–orbit coupling, which narrows the ground state's gap by 0.03 eV.", "As the Fermi level rises through the gap, the defect's charge goes from 0 to −1, then −2. (0/−1) lies 0.32 eV above the valence-band top and 1.31 eV below the conduction-band bottom. (−1/−2) lies 0.91 eV above the valence-band top and 0.72 eV below the conduction-band bottom. No positive state was found to be stable in the gap (though the crossing (+1/0) lies only 0.17 eV inside the valence band).", "Counting from the valence-band top, the study from r²SCAN's energies, in the same gap, has (+1/0) at 0.05 eV; (0/−1) at 0.56 eV; (−1/−2) at 1.11 eV.", "At a charge of 0, with three unpaired electrons and 82% of the atoms' spin on one Mn, it has 4 P at 2.35 Å, where Sn had 4 P at 2.49 Å. At a charge of −1, with four unpaired electrons and 89% of the atoms' spin on one Mn, it has 4 P at 2.39 Å, where Sn had 4 P at 2.49 Å. At a charge of −2, with five unpaired electrons and 95% of the atoms' spin on one Mn, it has 4 P at 2.41 Å, where Sn had 4 P at 2.49 Å.", "In HSE06 some of the charge is in a band at a charge of +3 and −3, so those are left out."]}, "run_times": {"this_property": ["Our DFT code, r²SCAN single point (8 atoms, 75 k-points): 8 s on 4 vCPUs (Intel Xeon Platinum 8259CL).", "Our DFT code, HSE06 single point with band energies, 2 runs (8 atoms, 5×5×5 k-mesh): 53 s (bands at 1 k-point) and 65 s (bands at 3 k-points) on 16 vCPUs (Intel Xeon).", "Our DFT code, r²SCAN single point with band energies (8 atoms, 128 k-points, bands at 4 k-points): 6 s on 4 vCPUs (AMD EPYC).", "Our DFT code, r²SCAN DFPT Γ-point phonons, permittivity and Born charges with their ground state (8 atoms, 144 k-points, further k-points of its own for the field's response): 26 s on 16 vCPUs (AMD EPYC).", "pydefect, finite-size charge corrections, 43 runs: 2 to 3 s each on 4 vCPUs (AMD EPYC), summing to 97 s.", "Its runs, timed or not, include those on the perfect crystal, and the semilocal search for the defect's structures."]}}